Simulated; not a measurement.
{"fragment": "SiHCl2", "formula": "SiHCl2", "covered_by": "PF3*, 2 in the cell, or 1.8 a nm²", "face": "CoSi₂(111)", "about": "Part of a network of reactions for the thermal atomic layer deposition of CoSi2 on itself. The slab was cut from the crystal at rev-vdW-DF2's lattice (a = 5.349 Å), and is 10.7 Å thick, with its lowest 50% of atoms held and Si outermost. In rev-vdW-DF2 it had the lowest surface energy of 18 endings of 9 low-index faces that aren't polar, each in its smallest cell, at chemical potentials midway between those of the film's equilibria with its two neighbouring solids. In rev-vdW-DF2's tests of this slab with Cl, CO and an adatom, a finer k-mesh than the energies' moved an energy of adsorption by up to 0.02 eV (1.6%), a wider cell (where the site was the same) by 0.01 eV (1.2%), and more held layers by 0.09 eV (7.5%), where the percentages are of those energies' mean size.", "method": "Plane-wave PAW DFT in our DFT code. rev-vdW-DF2 made the structures and vibrations, from starts that learned potentials proposed, and r²SCAN+rVV10, optB88-vdW and RPBE are single points on those structures. optB88-vdW is close kin to rev-vdW-DF2, so their agreement shows little. RPBE has no dispersion, so it binds large fragments too weakly, to the slab and to each other. A star marks what is adsorbed. Energies are electronic, with no zero-point energy unless they say so. PET-MAD ran with D3 dispersion. The slab is Co36Si72, with its lowest 54 atoms held, in a cell of 1.12 nm² by 27.5 Å, with a dipole correction. Its k-mesh is 2×2 shifted for structures and 3×3 shifted for energies, which are extrapolated from a Gaussian smearing of 0.2 eV. Each energy had a search for lower electronic states. rev-vdW-DF2's also tested for a magnet, and the other methods have spin only where it found one. In a bond or a structure the slab's atoms are marked (s) and the layer's (l), and z is from the slab's highest atom under the layer alone. Atoms count as bonded within 1.22 times the sum of their covalent radii plus 0.1 Å, and hollows of different stacking aren't told apart. Wavenumbers are with the slab held still, so by the reduced mass the stretch of a bond to one of its atoms is too low, by up to about half where that atom is much the lighter. The layer is held still too, so the stretch of a heavy atom's bond to one of its light atoms can be several times too low. The layer's copies are spectators, and whatever the equation names is added to them. Every structure has that same count, which stay whole on the slab but are arranged anew, and its energy is taken against the layer alone, as its own search arranged it, which needn't be the lowest way. What is added can squeeze the spectators into the rest of a small cell, which can cost more than on a wide face at this coverage. Only a metal atom that is added, bare or in a complex, may bond to spectators, and not if one of its ligands is their like. Any other bond to one counts as another species, and so as another step. Whether such a layer would form, or last at a process's temperature, isn't tested here.", "the_layer_alone_in_rev-vdW-DF2": {"copies_by_their_bonds": {"P to 1 Co": 2}}, "known_errors": ["Against 9 binding energies of H, O and small molecules on Ru, Rh and Ir, derived from measurements, the mean absolute error was 0.33 eV (29% of the mean size) in rev-vdW-DF2, 0.49 (43%) in r²SCAN+rVV10, 0.33 (29%) in optB88-vdW and 0.29 (25%) in RPBE. In rev-vdW-DF2, all of them were too strong. RPBE's error is mostly that of NH₃ and two alkanes, which it binds too weakly or not at all. In rev-vdW-DF2, 7 differences between them of over 0.2 eV (0.61 on average) were 25% off, and 100% had the right sign. So rev-vdW-DF2 missed our pass mark (0.2 eV and 25%, with differences under 50% off and 85% right in sign). Trends between faces are barely tested. No measured case had a halogen, a precursor or a large ligand, or was on Mo or a compound.", "That check is of clean faces. Among spectators only two values were checked, water's binding among O on Ru and CO's barrier to burning among O on Rh (with 0.44 of a layer, against the measured 0.5), and the mean absolute error was 0.18 eV (20% of the mean size) in rev-vdW-DF2, 0.33 (37%) in r²SCAN+rVV10, 0.18 (21%) in optB88-vdW and 0.27 (30%) in RPBE. These are too few for a pass.", "A lower arrangement may exist. A fragment that is no step's reactant has seldom had such a start.", "Of 161 random states and tops on covered faces, a search twice as long from another seed found one lower by over 0.1 eV for 29 (18%), by 1.12 eV at most, and only a higher one for 25. It found one for 1 of the 2 that had none.", "In 14 random cases with no spin in the narrower cells, VASP's r²SCAN+rVV10 gave the saddles' heights over their two ends within 0.008 eV of this program's on average (1.0% of their mean size), and 0.04 eV at worst."], "search": "The learned potential PET-MAD relaxed 65 starts, and then 32 changes to the lowest. Another learned potential relaxed the lowest again. DFT relaxed 4 of the proposed structures.", "reaction": "2 HCl(g) + SiH4(g) → SiHCl2* + 2.5 H2(g)", "its_energy_eV": {"covered": {"rev-vdW-DF2": -2.61, "r²SCAN+rVV10": -2.82, "optB88-vdW": -2.64, "RPBE": -1.65, "range": "1.17 eV, 48% of their mean size (0.21 eV without RPBE)", "signs": "agree"}, "clean": {"rev-vdW-DF2": -2.63, "r²SCAN+rVV10": -2.8, "optB88-vdW": -2.65, "RPBE": -1.74}}, "rise_from_the_clean_face_eV": {"rev-vdW-DF2": 0.03, "r²SCAN+rVV10": -0.02, "optB88-vdW": 0.01, "RPBE": 0.09, "range": "0.11 eV, of values near zero (0.05 eV without RPBE)", "signs": "too near zero to tell"}, "in_rev-vdW-DF2": {"bonded": "Si to 1 Co and 2 Si", "bonded_on_the_clean_face": "Si to 1 Co and 2 Si", "bonds_to_the_slab_Å": {"Si2–Co(s)": [2.31], "Si2–Si(s)": [2.86, 2.87]}, "own_bonds_Å": {"Cl1–Si2": 2.11, "Si2–H3": 1.5, "Si2–Cl4": 2.11}, "bader_charge_e": -0.1, "bader_charges_e": {"Cl1": -0.73, "Si2": 1.99, "H3": -0.63, "Cl4": -0.73}, "work_function_eV": {"the_layer_alone": 5.28, "with_it": 5.57}, "wavenumbers_cm-1": "27 40 65 121 123 188 268 453 475 740 755 2100", "to_the_nearest_spectators_Å": ["Cl1–F(l) 4.20", "Cl1–F(l) 4.33"], "structure_Å": "Cl1 0.00 0.00 2.82; Si2 1.58 -0.99 1.84; H3 2.79 -0.30 2.38; Cl4 1.63 -2.86 2.82; Co(s) 1.43 -1.08 -0.46; Si(s) 3.37 -2.21 -0.04; Si(s) 1.42 1.16 -0.04; F(l) -3.04 2.89 2.57; F(l) 1.41 4.09 2.57"}, "run_times": ["a search for a fragment's layers with the learned potential PET-MAD (144 atoms): 6,274 s on 16 vCPUs (AMD EPYC).", "anneals by molecular dynamics, and relaxations with a learned potential, and not DFT (116 atoms): 152 s on one shared H100.", "relaxations with a learned potential, and not DFT, 2 runs (116 to 120 atoms): 1 s each on one shared H100.", "rev-vdW-DF2 relaxation of a slab in our DFT code, 7 runs (116 to 120 atoms): 50 to 298 s each on 16 vCPUs (AMD EPYC, Intel Xeon).", "rev-vdW-DF2 single point on a slab in our DFT code, with a search for lower electronic states, 3 runs (116 to 120 atoms): 21 to 734 s each on 16 vCPUs (AMD EPYC, Intel Xeon).", "a search for a fragment's poses with the learned potential PET-MAD (112 atoms): 625 s on 16 vCPUs (AMD EPYC).", "a search for a fragment's poses among spectators with the learned potential PET-MAD (120 atoms): 384 s on 16 vCPUs (AMD EPYC).", "r²SCAN+rVV10 single point on a slab in our DFT code, with a search for lower electronic states, 2 runs (116 to 120 atoms): 187 to 209 s each on 16 vCPUs (AMD EPYC).", "optB88-vdW single point on a slab in our DFT code, with a search for lower electronic states, 2 runs (116 to 120 atoms): 66 to 100 s each on 16 vCPUs (AMD EPYC).", "RPBE single point on a slab in our DFT code, with a search for lower electronic states, 2 runs (116 to 120 atoms): 58 to 80 s each on 16 vCPUs (AMD EPYC).", "rev-vdW-DF2 force constants of an adsorbate by finite differences in our DFT code (120 atoms): 366 s on 16 vCPUs (AMD EPYC)."]}